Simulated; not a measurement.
{"formula": "Mn2Co3Zn", "space_group": "Cmmm", "property": "optical response and colour of a metal", "method": {"name": "r²SCAN", "program": "dft", "known_error": "In our tests on 21 metals, its reflectance near 633 nm missed the measured one by 4 percentage points in the median, but by 19 to 28 in copper, TiN and AuAl₂, and in an earlier test by 38 in VN."}, "notes": ["The spectrum is that of independent particles, without local fields or spin–orbit coupling. The free electrons' damping isn't calculated, but taken as 0.1 eV. The transitions between bands are smeared by 0.1 eV, and their lifetimes, which would smooth peaks and dips, are left out.", "A reflectance is a flat surface's at normal incidence, and the colour is that of its mirror reflection in daylight. They and ε are means over polarisations. The film is free-standing and has that mean ε, and the sunlight is AM1.5G. The sphere is far smaller than the wavelength, and a value for a range is a mean over photon energy. The dip is the lowest clear local minimum from 390 to 750 nm, and its place is only rough.", "These are the figures of the magnetic order that is given, and can change much with that order. The plasma energy and colour can be far off if the moments are false.", "The lowest plasmon is taken as the first energy at which ε₁ rises through zero with an ε₂ under 2, or under 5 if that zero is sharp. The strongest peak of energy loss can lie far higher. Over 8 eV ε₁ often grazes zero, so the plasmon can be many eV wide, and another zero could have counted. Its energy hasn't been tested against measurement.", "The remaining notes are on the crystal's structure and ground state.", "r²SCAN puts the magnetic metals Cr, Fe and Co too low in energy beside many of their compounds, so one that has been made can seem unstable, most of all where that element is among its competing phases.", "r²SCAN can give a metal moments that are too large, or that the real one lacks, and can choose the wrong order.", "r²SCAN's large moments on Mn made several metals' volumes over 5% too large in our tests."], "values": {"unscreened_plasma_energy_of_free_electrons_eV": 4.56, "least_unscreened_plasma_energy_over_polarisations_eV": 4.19, "polarisation_of_plasmon_and_onset": "along a", "lowest_plasmon_eV": 14.99, "interband_onset_eV": null, "reflectance_percent": {"450 nm": 53, "550 nm": 49, "633 nm": 47, "650 nm": 48}, "permittivity_at_633_nm": {"ε1": 3.5, "ε2": 17}, "dip_in_reflectance": {"wavelength_nm": 610, "reflectance_percent": 47}, "interband_ε2": {"0.5 eV": 47, "0.75 eV": 32, "1 eV": 27, "1.25 eV": 22, "1.5 eV": 19, "2 eV": 16, "3 eV": 20, "5 eV": 7.7}, "colour_CIELAB": {"L*": 75, "a*": 0, "b*": -5, "C*": 5}, "sunlight_absorbed_by_an_opaque_piece_percent": 43, "daylight_through_a_10_nm_film_percent": 24, "width_of_hyperbolic_range_eV": 0.0, "absorption_of_a_small_sphere_in_water_um2_per_um3": {"400 to 700 nm": 12, "700 to 1350 nm": 6.6}, "mean_interband_ε2_from_800_to_2500_nm": 28}, "structure": {"cell": {"a": 4.029, "b": 11.984, "c": 2.954}, "sites": [["Mn", "4i", 0, 0.3308, 0], ["Co", "2c", 0.5, 0, 0.5], ["Co", "4j", 0, 0.1639, 0.5], ["Zn", "2a", 0, 0, 0]], "relaxed_in": "r²SCAN", "starting_structure": "a calculated one from the Alexandria database"}, "ground_state": {"method": "r²SCAN", "program": "dft", "energy_above_hull_meV_per_atom": 100, "magnetic_order": "ferromagnetic"}, "notes_on_the_results": {"notes": ["The free electrons' plasma energy is 4.56 eV (5.1 along a, 4.2 along b and 4.4 along c). The plasmon is given for light polarised along a, where the crystal conducts best. That polarisation's ε₁ first rises through zero at 1.71 eV, but with an ε₂ of 16 that is too damped to count as a plasmon. The lowest zero that is sharp, or has little loss, is the plasmon at 14.99 eV.", "Up to 8 eV, the mean ε₂ of the transitions between bands has local peaks of 21 at 2.6 eV and 4.6 at 7.2 eV. For light polarised along a, the ε₂ of the transitions between bands is already over 1 at 0.3 eV, the lowest energy that is looked at, so no onset is given. A clear window, in which it stays under 1 just above the plasmon, is looked for only where the plasmon lies under 5 eV.", "At 633 nm, by axis, ε is 2.1 + 16i along a, 2.2 + 20i along b and 6.2 + 13i along c. Depending on the polarisation, it reflects 48% along a, 52% along b and 41% along c, a contrast of 11 points.", "The absorption of a small sphere of it in water has no strong, clear peak between 0.5 and 5 eV, but rises to 69 μm² per μm³ by 5 eV. The sphere's plasmon needs ε₁ near −3.5 and a small ε₂.", "From 2.54 eV to 3.04 eV, ε₁ is negative for one polarisation and positive for another, and that is the widest of several such stretches. But to count as hyperbolic it has to be larger in size than ε₂ in both, and no such range is 0.05 eV wide. Within that stretch it comes nearest at 2.85 eV, where ε is 0.83 + 21i along a, −2.8 + 20i along b and 2.9 + 21i along c."]}, "run_times": {"this_property": ["r²SCAN single point with independent-particle optics (6 atoms, 1,188 k-points, 594-point k-mesh for the optics, 104 bands, k·p interpolation between the k-points, spin-polarised): 1.8 min on 4 vCPUs (AMD EPYC)."]}}